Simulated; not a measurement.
{"step": "C2H6* → 2 CH3*", "face": "Ir(100)", "about": "Part of a network of reactions for the thermal atomic layer deposition of Ir on itself. The slab was cut from the crystal at rev-vdW-DF2's lattice (a = 3.859 Å), and is 7.7 Å thick, with its lowest 60% of atoms held. In rev-vdW-DF2 its surface energy is 22% above that of the lowest face that was tried, (111). In rev-vdW-DF2's tests of this slab with Cl, CO and an adatom, a finer k-mesh than the energies' moved an energy of adsorption by up to 0.009 eV (0.5%), a wider cell (where the site was the same) by 0.02 eV (0.9%), and more held layers by 0.06 eV (3.3%), where the percentages are of those energies' mean size. This face is as it was cut. A real clean Ir(100) takes on a denser, nearly hexagonal top layer, which many adsorbates undo, and which wasn't calculated.", "method": "Plane-wave PAW DFT in our DFT code. rev-vdW-DF2 made the structures and vibrations, from starts that learned potentials proposed, and r²SCAN+rVV10, optB88-vdW and RPBE are single points on those structures. optB88-vdW is close kin to rev-vdW-DF2, so their agreement shows little, and RPBE has no dispersion, so it binds large fragments too weakly. A star marks what is adsorbed. Each fragment is alone in its cell on a clean face, where a film that grows is crowded and rough. Energies are electronic, with no zero-point energy unless they say so. The slab is Ir80, with its lowest 48 atoms held, in a cell of 1.19 nm² by 25 Å, with a dipole correction. Its k-mesh is 2×2 shifted for structures and 3×3 shifted for energies, which are extrapolated from a Gaussian smearing of 0.2 eV. Each energy had a search for lower electronic states. rev-vdW-DF2's also tested for a magnet, and the other methods have spin only where it found one. Wavenumbers are with the slab held still, so by the reduced mass the stretch of a bond to one of its atoms is too low, by up to about half where that atom is much the lighter. Reactants and products are each at their lowest found, and apart, from runs that aren't among those timed here. Free molecules and solids were relaxed in rev-vdW-DF2 too, in cells and meshes of their own, and each method has one cutoff for them and the slab. Atoms count as bonded within 1.22 times the sum of their covalent radii plus 0.1 Å, and hollows of different stacking aren't told apart.", "search": "The learned potential PET-MAD began 36 scans and 80 guesses with the bonds half made, and refined the lowest. Another learned potential climbed from 32 copies of the lowest tops. DFT tried 3 of the lowest paths, and a lower one may exist. Moves between sites and conformers are taken to be faster than the step. One calculator jumped between all these structures, which is the likely cause of any warning on its trajectory's energy.", "known_errors": ["Against 15 barriers of small molecules on Ru, Rh, Ir and NiAl, derived from measurements (three are those of functionals that match molecular beams, one of them RPBE), the mean absolute error was 0.41 eV (46% of the mean size) in rev-vdW-DF2, 0.50 (55%) in r²SCAN+rVV10, 0.35 (39%) in optB88-vdW and 0.16 (18%) in RPBE. On average rev-vdW-DF2 put the 7 from the gas 0.56 eV (77%) too low, the 5 splittings on the surface 0.29 eV (31%) too low and the 3 recombinations 0.28 eV (22%) too high. In rev-vdW-DF2, 29 differences between them of over 0.2 eV (0.87 on average) were 58% off, and 86% had the right sign. So rev-vdW-DF2 missed our pass mark (0.2 eV and 25%, with differences under 50% off and 85% right in sign). RPBE met it. Trends between faces are barely tested. No measured case had a halogen, a precursor or a large ligand, or was on Mo or a silicide.", "A random 162 steps were searched again on PET-MAD alone, about three times as hard and from another seed. In rev-vdW-DF2 its top was over 0.1 eV lower (about 14% of a typical barrier) in 24, and that much higher in 11. Only 10 of the lower ones were converged saddles that lead to the products, and those were at most 0.5 eV lower.", "As a test of the program alone, VASP made r²SCAN+rVV10 single points on the same structures for 1099 steps of smaller fragments without spin. Its barriers differed from our DFT code's by a mean 0.004 eV (0.6% of their mean size), and by at most 0.03."], "outcome": "On the lowest proposed path DFT couldn't converge this step's saddle, so the barrier is only an estimate, which may be too high or too low. The top is no stationary point: DFT relaxed it with its reacting coordinates held where PET-MAD's path was highest, and with springs on any other bond within the adsorbate that was about to part. Its distances from the slab were held too, as a first relaxation slid away from that point or was otherwise unsound. ", "reaction_energy_eV": {"rev-vdW-DF2": -0.23, "r²SCAN+rVV10": -0.47, "optB88-vdW": -0.07, "RPBE": 0.22, "range": "0.69 eV, 279% of their mean size (0.40 eV without RPBE)", "signs": "differ, but only by RPBE's"}, "in_rev-vdW-DF2": {"apart": {"C2H6*": "no bond to the slab", "CH3*": "C to 2 Ir; H to 1 Ir"}, "at_the_top": {"bonds_to_the_slab_Å": "none, and the nearest contact is 1.99 Å", "own_bonds_Å": {"C1–H2": 1.14, "C1–H3": 1.1, "C1–H4": 1.09, "C1–C5": 1.78, "C5–H6": 1.1, "C5–H7": 1.1, "C5–H8": 1.1}, "bader_charge_e": 0.07, "bader_charges_e": {"C1": -0.11, "H2": 0.02, "H3": 0.06, "H4": 0.06, "C5": -0.07, "H6": 0.04, "H7": 0.04, "H8": 0.04}, "work_function_eV": {"clean": 5.81, "with_it": 5.11}, "largest_move_of_a_slab_atom_Å": 0.16, "wavenumbers_cm-1": "95i 29i 121 143 211 220 261 365 703 712 990 1004 1224 1235 1281 1336 1401 1407 2364 2849 2946 2993 3012 3090"}}, "notes": ["In RPBE the reactant lies above the free molecule at this structure, so that method's rates here mean little.", "No barrier was sought between the gas and its adsorbed state."], "run_times": ["a search for a fragment's poses with the learned potential PET-MAD (88 atoms): 274 s on 16 vCPUs (Intel Xeon).", "a search for a step's saddles with the learned potential PET-MAD (88 atoms): 4,005 s on 16 vCPUs (Intel Xeon).", "rev-vdW-DF2 search for a saddle and its ends in our DFT code, with the learned potential PET-MAD choosing the steps (88 atoms): 6,083 s on 16 vCPUs (AMD EPYC).", "rev-vdW-DF2 relaxation of a slab in our DFT code (80 atoms): 58 s on 16 vCPUs (Intel Xeon).", "rev-vdW-DF2 single point on a slab in our DFT code, with a search for lower electronic states, 3 runs (80 to 88 atoms): 29 to 678 s each on 16 vCPUs (AMD EPYC, Intel Xeon).", "r²SCAN+rVV10 single point on a slab in our DFT code, with a search for lower electronic states, 2 runs (80 to 88 atoms): 193 to 688 s each on 16 vCPUs (AMD EPYC, Intel Xeon).", "optB88-vdW single point on a slab in our DFT code, with a search for lower electronic states, 2 runs (80 to 88 atoms): 49 to 205 s each on 16 vCPUs (AMD EPYC, Intel Xeon).", "RPBE single point on a slab in our DFT code, with a search for lower electronic states, 2 runs (80 to 88 atoms): 56 to 68 s each on 16 vCPUs (AMD EPYC).", "searches for saddles and their ends with a learned potential, and not DFT (88 atoms): 19 s on one shared H100.", "rev-vdW-DF2 relaxation of a held top in our DFT code, with the learned potential PET-MAD choosing the steps (88 atoms): 175 s on 16 vCPUs (Intel Xeon).", "rev-vdW-DF2 force constants of an adsorbate by finite differences in our DFT code, 2 runs (88 atoms): 668 to 686 s each on 16 vCPUs (AMD EPYC)."]}